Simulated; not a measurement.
{"formula": "Rb2KHg2F7", "space_group": "I4/mmm", "property": "refractive index and optical absorption", "method": {"name": "r²SCAN by independent particles, moved to HSE06's gap, without excitons, local fields, phonons or spin–orbit coupling", "program": "dft", "known_error": "In our tests on 54 crystals with direct gaps over 1.2 eV, it missed the refractive index measured below the gap by 3% on average, while Abbe numbers were about a quarter too high, and absorption near the edge was often only half the measured."}, "notes": ["If p, d or f levels of Hg form a band edge, spin–orbit coupling mixes them, which can brighten a weak or forbidden transition, though not one that parity forbids, and can shrink the spread between polarisations.", "The onsets share the error of HSE06's gap. In our tests on 150 semiconductors to which it gave 1 to 4 eV, HSE06 missed the measured gap by 0.3 eV on average, and was up to about 1 eV too narrow in ionic ones.", "Coordinates of k are in the reciprocal axes of the conventional cell.", "The remaining notes are on the crystal's structure and ground state.", "The gap of a halide in r²SCAN is typically 25 to 35% too narrow, by our tests.", "With spin–orbit coupling a gap in r²SCAN is usually too narrow, so it needn't be nearer the real one than the gap without."], "caution": "Some of these results are doubtful; see the notes after them.", "values": {"refractive_index_at_long_wavelengths": 1.56, "electronic_permittivity": 2.42, "refractive_index_at_589_nm": 1.58, "birefringence_at_long_wavelengths": 0.001, "birefringence_at_589_nm": 0.001, "abbe_number": 35, "onset_of_direct_absorption_at_1_per_μm_eV": 4.8, "onset_above_band_gap_eV": 1.78, "onset_of_direct_absorption_at_10_per_μm_eV": 5.17, "direct_absorption_at_589_nm_per_μm": 0, "efficiency_of_an_ideal_solar_cell_0.5_μm_thick_by_direct_absorption_percent": 0.0}, "structure": {"cell": {"a": 4.555, "c": 22.527}, "sites": [["Rb", "4e", 0, 0, 0.1809], ["K", "2a", 0, 0, 0], ["Hg", "4e", 0, 0, 0.4001], ["F", "2b", 0, 0, 0.5], ["F", "4e", 0, 0, 0.3009], ["F", "8g", 0, 0.5, 0.0939]], "relaxed_in": "r²SCAN", "starting_structure": "a calculated one from the Alexandria database"}, "ground_state": {"method": "r²SCAN", "program": "dft", "energy_above_hull_meV_per_atom": 28, "magnetic_order": "none"}, "notes_on_the_results": {"notes": ["Every transition is moved up by 1.27 eV, which makes the least direct gap 4.66 eV, as in HSE06. The band gap in HSE06 is 3.02 eV, and without phonons nothing is absorbed between the two.", "The transition across r²SCAN's least direct gap, at a point near k = (0.22, 0, 0), is weak: its Kane energy 2|p|²/m is 0.03 eV, as a mean over polarisations (0.00 across c and 0.09 along c). The first transition at that point whose mean Kane energy is 1 eV or more lies 1.19 eV higher.", "Some polarisation reaches 1 per μm at 4.71 eV, and at 5.02 eV all of them do, a spread of 0.31 eV. By axis, it is first reached at 5.02 eV across c and 4.71 eV along c.", "Up to 12 eV, the mean ε₂, smoothed by 0.1 eV, has peaks of 2.3 at 5.9 eV, 1.8 at 6.8 eV and 0.73 at 9.1 eV.", "Sunlight (AM1.5G) offers 1.8 mA/cm² above the band gap of 3.02 eV, of which a film 500 nm thick on a mirror, with no reflection at its front, absorbs 0.0 by direct transitions. With only the radiative loss of a perfect absorber with that gap, a film's efficiency would be 0.0%. With so indirect a gap a real film also absorbs with a phonon's help, as silicon does, and could be far more efficient.", "Spin–orbit coupling, which is left out, narrows the least direct gap by 0.12 eV, and may move the onsets by as much."]}, "run_times": {"this_property": ["HSE06 single point with band energies (12 atoms, 49 k-points, bands at 7 k-points): 23 s on 16 vCPUs (Intel Xeon).", "r²SCAN single point with independent-particle optics (12 atoms, 72 k-points, 104 bands, k·p interpolation between the k-points): 53 s on 4 vCPUs (Intel Xeon).", "r²SCAN single point with independent-particle optics (12 atoms, 72 k-points, 1 k-point for the optics, 22 empty bands): 8 s on 4 vCPUs (AMD EPYC).", "Together these used 10 vCPU-minutes."]}}